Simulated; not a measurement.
{"formula": "BaYAgSeS2", "space_group": "Cmcm", "property": "phonon spectrum", "method": {"name": "harmonic phonons by finite displacements in r²SCAN+rVV10", "program": "Our DFT code for the forces and phonopy 4.13 for the interpolation, with our own scripts for the force constants and sums", "known_error": "In our tests of r²SCAN, 11 of 136 crystals with a measured structure had an imaginary mode, and in 7 crystals whose lowest mode was at 20i to 73i cm⁻¹, VASP's lay within 9 cm⁻¹ of it."}, "notes": ["The force constants are from frozen waves at 6 distinct wavevectors, on a superlattice that is at least 8 Å across.", "The LO–TO splitting is from Born charges and ε∞ found by perturbation theory in our DFT code with r²SCAN.", "The optical frequencies at Γ are without the shift of the longitudinal modes.", "The zone's boundary is listed only where a wave doubles the cell.", "The dispersion's lines are in the reciprocal axes of the conventional cell, and run from Γ up to the wave that doubles the primitive cell. A point with * is interpolated, which is least sure for the lowest branches, and can make a real mode imaginary. At ζ = 0 the longitudinal modes have their shift for that direction. On a superlattice under 10 Å across, a low mode with * can be off by half or more, as one was in our test of HfVGe.", "A negative frequency is an imaginary one.", "Wavevectors q are in the reciprocal axes of the conventional cell. After ≡ comes the shortest equivalent one.", "The remaining notes are on the crystal's structure and ground state.", "r²SCAN+rVV10 puts Cu's and Ag's filled d levels too high, so such a compound's gap is typically 0.6 to 1.1 eV too narrow, and can close."], "caution": "Some of these results are doubtful; see the notes after them.", "structure": {"cell": {"a": 4.138, "b": 13.875, "c": 10.542}, "sites": [["Ag", "4c", 0, 0.4679, 0.25], ["Ba", "4c", 0, 0.7575, 0.25], ["Y", "4a", 0, 0, 0], ["Se", "4c", 0, 0.0836, 0.25], ["S", "8f", 0, 0.3688, 0.0524]], "relaxed_in": "r²SCAN+rVV10", "starting_structure": "a calculated one from the Open Quantum Materials Database"}, "values": {"has_imaginary_modes": true, "most_imaginary_frequency_cm-1": -17, "most_imaginary_at": "q = (1, 0, 0) ≡ (0, 1, 0)", "highest_frequency_cm-1": 285, "optical_frequencies_at_gamma_cm-1": [38, 48, 51, 63, 72, 73, 81, 84, 87, 93, 94, 102, 106, 119, 154, 154, 157, 158, 168, 172, 173, 180, 183, 185, 186, 193, 222, 226, 235, 257, 267, 268, 278], "highest_longitudinal_frequency_at_gamma_cm-1": 284, "frequencies_at_zone_boundary_cm-1": {"q = (1, 0, 0) ≡ (0, 1, 0)": [-17, 45, 47, 51, 57, 66, 68, 69, 76, 77, 78, 79, 82, 93, 100, 106, 110, 152, 159, 163, 164, 169, 171, 176, 181, 184, 184, 187, 199, 221, 241, 247, 256, 263, 271, 285], "q = (0, 0, 1/2)": [16, 16, 34, 34, 54, 54, 72, 72, 73, 73, 86, 86, 98, 98, 108, 108, 117, 117, 158, 158, 172, 172, 176, 176, 184, 184, 185, 185, 227, 227, 231, 231, 268, 268, 278, 278], "q = (1/2, 1/2, 0)": [38, 41, 53, 55, 69, 73, 73, 76, 78, 86, 91, 106, 109, 111, 117, 147, 148, 151, 161, 166, 176, 180, 181, 188, 189, 195, 195, 198, 204, 211, 231, 238, 258, 260, 260, 260], "q = (1, 0, 1/2) ≡ (0, 1, 1/2)": [38, 38, 55, 55, 62, 62, 69, 69, 72, 72, 81, 81, 88, 88, 101, 101, 119, 119, 160, 160, 174, 174, 176, 176, 182, 182, 184, 184, 218, 218, 239, 239, 260, 260, 279, 279], "q = (1/2, 1/2, 1/2)": [40, 40, 54, 54, 70, 70, 75, 75, 87, 87, 100, 100, 111, 111, 121, 121, 156, 156, 163, 163, 180, 180, 182, 182, 194, 194, 197, 197, 205, 205, 236, 236, 259, 259, 260, 260]}, "dispersion_cm-1": {"(ζ, 0, 0)": {"ζ = 0": [0, 0, 0, 38, 48, 51, 63, 72, 73, 81, 84, 87, 93, 93, 102, 106, 119, 154, 154, 159, 168, 172, 173, 180, 182, 185, 186, 193, 222, 226, 235, 257, 259, 267, 268, 278], "ζ = 1/2*": [37, 41, 57, 60, 62, 69, 73, 76, 78, 88, 93, 106, 109, 112, 114, 147, 151, 152, 157, 166, 176, 179, 181, 188, 191, 194, 195, 198, 203, 210, 230, 239, 258, 260, 260, 261], "ζ = 1": [-17, 45, 47, 51, 57, 66, 68, 69, 76, 77, 78, 79, 82, 93, 100, 106, 110, 152, 159, 163, 164, 169, 171, 176, 181, 184, 184, 187, 199, 221, 241, 247, 256, 263, 271, 285]}, "(0, ζ, 0)": {"ζ = 0": [0, 0, 0, 38, 48, 51, 63, 72, 73, 81, 84, 87, 93, 94, 102, 106, 141, 154, 154, 157, 159, 168, 172, 173, 180, 183, 185, 193, 194, 222, 235, 257, 264, 267, 268, 284], "ζ = 1/2*": [-7, 32, 41, 45, 53, 54, 57, 71, 74, 78, 81, 85, 91, 93, 98, 106, 128, 153, 158, 160, 160, 169, 172, 176, 178, 183, 185, 191, 196, 221, 236, 256, 258, 265, 269, 285], "ζ = 1": [-17, 45, 47, 51, 57, 66, 68, 69, 76, 77, 78, 79, 82, 93, 100, 106, 110, 152, 159, 163, 164, 169, 171, 176, 181, 184, 184, 187, 199, 221, 241, 247, 256, 263, 271, 285]}, "(0, 0, ζ)": {"ζ = 0": [0, 0, 0, 44, 48, 51, 63, 72, 73, 81, 84, 87, 93, 93, 106, 107, 119, 154, 154, 157, 159, 172, 173, 180, 183, 185, 186, 186, 222, 226, 231, 235, 267, 268, 278, 279], "ζ = 5/24*": [-3, 15, 26, 38, 46, 59, 62, 72, 73, 80, 85, 87, 94, 95, 103, 111, 118, 138, 157, 158, 165, 172, 174, 179, 183, 185, 185, 186, 224, 226, 230, 234, 267, 268, 278, 278], "ζ = 1/4*": [-3, 18, 28, 38, 44, 61, 61, 72, 73, 79, 85, 87, 95, 96, 102, 112, 118, 134, 157, 158, 167, 172, 174, 179, 183, 185, 185, 186, 224, 227, 229, 234, 267, 268, 278, 278], "ζ = 1/2": [16, 16, 34, 34, 54, 54, 72, 72, 73, 73, 86, 86, 98, 98, 108, 108, 117, 117, 158, 158, 172, 172, 176, 176, 184, 184, 185, 185, 227, 227, 231, 231, 268, 268, 278, 278]}}, "density_of_states": {"bin_width_cm-1": 20, "percent_of_modes": [0, 4, 9, 10, 12, 9, 3, 5, 10, 15, 5, 5, 5, 7, 0], "percent_imaginary": "<0.1"}, "mean_frequency_cm-1": null, "zero_point_energy_meV_per_atom": null, "vibrational_entropy_J_per_K_mol_atoms": null, "isochoric_heat_capacity_J_per_K_mol_atoms": null}, "ground_state": {"method": "r²SCAN+rVV10", "program": "our DFT code", "energy_above_hull_meV_per_atom": 40, "magnetic_order": "none"}, "notes_on_the_results": {"notes": ["There are imaginary modes at 1 of the 6 wavevectors that were calculated. The lowest calculated mode is 17i cm⁻¹ at the zone-boundary point q = (1, 0, 0) ≡ (0, 1, 0). It has 35% of its kinetic energy on Ba, 20% on Y, 17% on Ag, 14% on S and 14% on Se, and moves the atoms mostly along c. So the crystal would probably distort at 0 K, unless zero-point motion prevents it. Heat can make such a structure stable, which harmonic phonons can't show.", "The sums over the modes don't count as values, since they need every mode to be real. With every imaginary mode taken as a real one of the same size, the sums over the zone give a mean frequency of 146 cm⁻¹, a zero-point energy of 27.2 meV per atom, and at 298 K an entropy of 38.0 and a heat capacity of 23.7 J/(K·mol of atoms)."]}, "run_times": {"this_property": ["Our DFT code, r²SCAN+rVV10 single point (12 atoms, 96 k-points): 23 s on 4 vCPUs (AMD EPYC).", "Our DFT code, r²SCAN+rVV10 single point, 56 runs: from 8 s (12 atoms, 96 k-points) to 34 s (24 atoms, 48 k-points) on 16 vCPUs (AMD EPYC), summing to 20 min.", "Our DFT code, r²SCAN DFPT permittivity and Born charges with their ground state (12 atoms, 81 k-points, further k-points of its own for the field's response): 36 s on 16 vCPUs (AMD EPYC).", "phonopy, phonon spectrum and thermal properties from given force constants (12 atoms): 3 s on 4 vCPUs (AMD EPYC).", "phonopy, phonon density of states from given force constants (12 atoms): 2 s on 4 vCPUs (AMD EPYC).", "phonopy, phonon dispersion from given force constants (12 atoms): 1 s on 4 vCPUs (AMD EPYC).", "Together these used 5.4 vCPU-hours."]}}